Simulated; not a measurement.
{"formula": "TiSiO4", "space_group": "F-43m", "property": "Seebeck coefficient against doping and temperature", "of": {"carriers": "holes"}, "method": {"name": "Boltzmann equation at a constant relaxation time, on r²SCAN's bands with spin–orbit coupling", "program": "The DFT code and BoltzTraP2 26.3.1", "known_error": "In our only tests with gaps over 1 eV in r²SCAN, on three oxides and TiCoSb, whose gaps reach 2.2 eV, it fell short of all 14 measured coefficients, typically by a third."}, "notes": ["BoltzTraP2 interpolated the bands from 68 k-points that symmetry leaves distinct, and misses further points near the edges by about 2 meV.", "Each mass is that of one parabolic band with as many holes and the same conductivity or Seebeck coefficient.", "While one sign of carrier conducts, the coefficient depends on how the relaxation time changes with energy, and not on its length. The second set of values has scattering in proportion to the density of states, which in doped crystals missed measurements by more, nearly always falling short, and sometimes had the wrong sign.", "Doping only moves the Fermi level in the static crystal's bands, which is crude at 10²¹ per cm³. Phonon drag and polarons are left out, and whether the crystal can be so doped or so heated isn't calculated.", "The remaining notes are on the crystal's structure and ground state.", "In a wide-gap oxide of Ti, V, Nb, Ta, Mo or W, the gap in r²SCAN is typically 0 to 15% below the measured edge of absorption, by our tests."], "caution": "Some of these results are doubtful; see the notes after them.", "values": {"net_doping_per_cm3": [1e+18, 1e+19, 1e+20, 1e+21], "seebeck_coefficient_microvolt_per_K": {"300 K": [762, 564, 365, 168], "600 K": [818, 619, 421, 222], "900 K": [848, 650, 451, 252]}, "seebeck_coefficient_with_scattering_by_density_of_states_microvolt_per_K": {"300 K": [756, 557, 359, 164], "600 K": [814, 616, 417, 219], "900 K": [845, 647, 448, 250]}, "conductivity_over_relaxation_time_1e18_per_ohm_m_s": {"300 K": [0.015, 0.15, 1.5, 14], "600 K": [0.013, 0.13, 1.3, 13], "900 K": [0.012, 0.12, 1.2, 12]}, "fermi_level_below_the_valence_band_top_eV": {"300 K": [-0.18, -0.12, -0.06, 0.02], "600 K": [-0.39, -0.27, -0.15, -0.02], "900 K": [-0.62, -0.44, -0.26, -0.07]}, "conductivity_mass_in_electron_masses": {"300 K": [1.9, 1.9, 1.9, 2.0], "600 K": [2.1, 2.1, 2.1, 2.2], "900 K": [2.3, 2.3, 2.3, 2.3]}, "seebeck_mass_in_electron_masses": {"300 K": [8.0, 8.0, 7.9, 7.2], "600 K": [6.1, 6.1, 6.1, 5.8], "900 K": [5.2, 5.2, 5.2, 5.0]}, "highest_power_factor_over_relaxation_time_1e10_W_per_m_K2_s": {"300 K": 40, "600 K": 64, "900 K": 77}, "doping_at_that_power_factor_per_cm3": {"300 K": 9e+20, "600 K": 1e+21, "900 K": 1e+21}, "seebeck_coefficient_at_that_power_factor_microvolt_per_K": {"300 K": 174, "600 K": 222, "900 K": 252}, "gap_of_these_bands_eV": 4.58}, "structure": {"cell": {"a": 7.89}, "sites": [["Ti", "4a", 0, 0, 0], ["Si", "4c", 0.25, 0.25, 0.25], ["O", "16e", 0.1316, 0.1316, 0.1316]], "relaxed_in": "r²SCAN", "starting_structure": "a calculated one from the Alexandria database"}, "ground_state": {"method": "r²SCAN", "program": "dft", "energy_above_hull_meV_per_atom": 85, "magnetic_order": "none"}, "notes_on_the_results": {"notes": ["The bands have a gap of 4.58 eV, against a gap of 4.58 eV without spin–orbit coupling.", "Within 0.3 eV of their top, the valence bands have maxima at Γ (one valley, shared by 2 bands) and at Γ (one valley, 0.02 eV lower).", "The highest power factor is sought among the dopings of 10¹⁷ to 10²¹ per cm³ that give the coefficient the carriers' own sign, and leave the Fermi level within 0.5 eV of the gap. At 600 and 900 K it is still rising at one of those limits."]}, "run_times": {"this_property": ["r²SCAN+SOC single point with band energies, 2 runs (6 atoms, 4×4×4 k-mesh): 9 s (bands at 6 k-points) and 11 s (bands at 20 k-points) on 4 vCPUs (AMD EPYC).", "r²SCAN+SOC single point with band energies (6 atoms, 4×4×4 k-mesh, bands at 82 k-points): 10 s on 16 vCPUs (AMD EPYC).", "BoltzTraP2, band interpolation and Boltzmann transport (6 atoms, 12 bands, 68 irreducible k-points): 12 s on 4 vCPUs (AMD EPYC).", "BoltzTraP2, band interpolation and search for valleys (6 atoms, 12 bands, 68 irreducible k-points): 4 s on 4 vCPUs (AMD EPYC).", "Together these used 5.1 vCPU-minutes."]}}